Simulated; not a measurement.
{"formula": "NiAl", "space_group": "Pm-3m", "property": "dilute substitutional solute", "of": {"solute": "Mo"}, "method": {"name": "r²SCAN supercell, relaxed in a fixed cell and corrected for its strain", "program": "dft", "known_error": "In pure non-magnetic metals, plain r²SCAN missed 22 measured heats of solution by 0.13 eV on average and up to 0.5, 32 changes of volume by 0.6 Å³ and up to 3.8, with transition metals' the worst, and 18 bindings with a vacancy by 0.07 eV and up to 0.2, and all three heats at saturation were 0.3 to 0.7 eV too high; no compound was checked."}, "notes": ["One atom of Mo took the place of one of Ni or Al in a supercell of 64 atoms that repeats every 9.9 Å, and the atoms were relaxed in the fixed cell. Each of two unlike sites was calculated.", "No site between the atoms was calculated. Each relaxation kept its starting symmetry, so a lower form with less would have been missed. Zero-point motion and the entropy of vibrations are left out."], "caution": "Some of these results are doubtful; see the notes after them.", "values": {"replaces": "Ni", "heat_of_solution_from_its_element_eV": 1.19, "chemical_potential_of_the_replaced_atom_for_that_heat_from_its_element_eV": -0.83, "replaces_at_saturation": "Al", "heat_of_solution_at_saturation_eV": 1.24, "change_of_volume_Å3_per_solute_atom": 8.3, "strongest_binding_with_a_neighbouring_vacancy_that_is_not_rare_at_that_chemical_potential_eV": -0.29, "that_vacancy_is_of": "Ni"}, "structure": {"cell": {"a": 2.863}, "sites": [["Ni", "1a", 0, 0, 0], ["Al", "1b", 0.5, 0.5, 0.5]], "relaxed_in": "r²SCAN", "starting_structure": "a measured one from the Crystallography Open Database"}, "ground_state": {"method": "r²SCAN", "program": "dft", "energy_above_hull_meV_per_atom": 0, "magnetic_order": "none"}, "notes_on_the_results": {"notes": ["Its heat of solution on Ni is 1.19 eV, counted from bcc Mo (space group Im-3m). That is for the growth of the host that favours the solute most, with a chemical potential, counted from the element at 0 K, of −0.83 eV for Ni, in equilibrium with solid Ni₃Al₄ from the Materials Project. It would be 1.24 eV on Al, in the growth that favours each. So those differences aren't site preferences. In a growth in which the host is poorest in Ni, the Mo prefers the site of Ni to that of Al by 0.68 eV. In a growth in which the host is poorest in Al, the Mo prefers the site of Al to that of Ni by 0.57 eV. At saturation the heat on Al is 1.24 eV, with chemical potentials, counted from the elements at 0 K, of 0.00 eV for Mo and −1.14 eV for Al, in equilibrium with elemental Mo and solid Ni₅Al₃ from the Materials Project. The higher that is, the less dissolves.", "Relaxing moves the nearest atoms: 8 Al by 0.06 Å outwards on average; 6 Ni by 0.04 Å outwards on average. By the cell's stress and the host's bulk modulus, each atom of Mo would swell the crystal by 8.3 Å³, or 71% of a mean atom's volume. For the fixed cell's strain, 0.03 eV has been taken off its energy there. For so large a misfit, larger cells changed the heats by up to 0.2 eV in our tests. The Mo has next to no moment.", "Its binding energy with a vacancy of Ni at 2.86 Å is −0.29 eV, so they repel. There the Mo, which is on Ni, moves 0.05 Å away from the empty site. With other neighbours it is 0.28 eV for Al at 2.48 Å. Each is counted from the solute and the vacancy in cells of their own, with every cell corrected for its strain. A lone vacancy takes 0.20 eV on Ni and 2.23 eV on Al, in the growth for which the heat of solution is given. A kind that takes over 0.3 eV more than the cheapest is rare, and its binding doesn't count.", "The remaining notes are on the crystal's structure and ground state.", "Learned potentials relaxed some other structures of this formula and put them higher, and DFT didn't calculate them, so one may still be lower."]}, "run_times": {"this_property": ["Choice of a supercell: 3 s on 16 vCPUs (Intel Xeon).", "r²SCAN single point, 3 runs (2 atoms, 6,912 k-points): 9 to 10 s each on 4 vCPUs (Intel Xeon), summing to 28 s.", "r²SCAN single point, 14 runs: from 19 s (64 atoms, 3×3×3 k-mesh, spin-polarised) to 1.9 min (63 atoms, 6×6×6 k-mesh) on 16 vCPUs, summing to 13 min.", "r²SCAN relaxation in a fixed cell, 13 runs (3×3×3 k-mesh): from 13 s to 66 s (both of those: 63 atoms, 4 steps) on 16 vCPUs, summing to 6.3 min.", "Together these used 5.1 vCPU-hours.", "Its runs, timed or not, include those on the perfect crystal, but not any shared ones behind its elements' energies and its competing phases."]}}